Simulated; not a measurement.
{"formula": "YRuB4", "space_group": "Pbam", "property": "electric field gradients and quadrupole couplings", "method": {"name": "r²SCAN", "program": "dft", "known_error": "In our tests on 74 crystals, 83 quadrupole couplings of various elements lay typically 10% from the measured ones, and within 25% four times in five, though small ones can be far off."}, "notes": ["The gradients are for atoms at rest. Vzz is the tensor's principal value of largest size. A coupling is the size of eQVzz/h, for the isotope's tabulated quadrupole moment Q (Stone, IAEA, INDC(NDS)-0833, 2021). A site's number counts its element's sites in the structure's order."], "caution": "Some of these results are doubtful; see the notes after them.", "structure": {"cell": {"a": 5.948, "b": 11.507, "c": 3.554}, "sites": [["Y", "4g", 0.1283, 0.15, 0], ["Ru", "4g", 0.1399, 0.4075, 0], ["B", "4h", 0.0243, 0.6913, 0.5], ["B", "4h", 0.1118, 0.5465, 0.5], ["B", "4h", 0.1368, 0.9698, 0.5], ["B", "4h", 0.2119, 0.8148, 0.5]], "relaxed_in": "r²SCAN", "starting_structure": "a calculated one from the Materials Project"}, "values": {"sites": {"Y": {"Vzz_1e21_V_per_m2": 3.1, "asymmetry": 0.51}, "Ru": {"Vzz_1e21_V_per_m2": 5.27, "asymmetry": 0.46, "isotope": "101Ru", "quadrupole_coupling_size_MHz": 58.6, "highest_NQR_line_MHz": 16.9}, "B1": {"Vzz_1e21_V_per_m2": -0.73, "asymmetry": 0.48, "Vzz_axis": "at 28° to its shortest bond (to B)", "isotope": "11B", "quadrupole_coupling_size_MHz": 0.718, "highest_NQR_line_MHz": 0.373}, "B2": {"Vzz_1e21_V_per_m2": 0.98, "asymmetry": 0.44, "Vzz_axis": "along c", "isotope": "11B", "quadrupole_coupling_size_MHz": 0.96, "highest_NQR_line_MHz": 0.495}, "B3": {"Vzz_1e21_V_per_m2": -0.78, "asymmetry": 0.65, "Vzz_axis": "along a", "isotope": "11B", "quadrupole_coupling_size_MHz": 0.765, "highest_NQR_line_MHz": 0.408}, "B4": {"Vzz_1e21_V_per_m2": -0.57, "asymmetry": 0.59, "Vzz_axis": "towards a neighbouring B", "isotope": "11B", "quadrupole_coupling_size_MHz": 0.561, "highest_NQR_line_MHz": 0.296}}}, "ground_state": {"method": "r²SCAN", "program": "dft", "energy_above_hull_meV_per_atom": 0, "magnetic_order": "none"}, "notes_on_the_results": {"notes": ["By Löwdin's projections, B1's p orbital along the axis of Vzz holds 0.89 electrons, and the two across it 0.84 each on average; B2's p orbital along the axis of Vzz holds 0.85 electrons, and the two across it 0.87 each on average; B3's p orbital along the axis of Vzz holds 0.89 electrons, and the two across it 0.84 each on average. These counts move charge from anions to cations, so they compare only between sites with like neighbours, and to about 0.03 electron. In our tests an imbalance of under 0.2 electron followed the gradient poorly.", "At Y and Ru, a coarser mesh of k-points may change the gradient by up to a quarter, or by 0.04 × 10²¹ V/m² where it is small."]}, "run_times": {"this_property": ["r²SCAN single point with electric field gradients, 2 runs (24 atoms): 11 s (360 k-points) and 14 s (728 k-points) on 16 vCPUs (AMD EPYC).", "r²SCAN single point (24 atoms, 360 k-points): 19 s on 16 vCPUs (AMD EPYC).", "Together these used 12 vCPU-minutes."]}}